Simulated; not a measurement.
{"formula": "LaH2At", "space_group": "Pmmn", "property": "effective masses", "method": {"name": "r²SCAN without spin–orbit coupling or phonons, as the bare bands' conductivity masses, averaged over each edge's carriers at 300 K", "program": "The DFT code and BoltzTraP2 26.3.1", "known_error": "Without spin–orbit coupling, masses in compounds of Tl, Pb, Bi, Po or At can be far off, and in our tests on two lead chalcogenides were about four times the measured ones or more."}, "notes": ["A carrier's mass is the harmonic mean over directions.", "The distance to the next band is the least at one k-point, among the states within 0.1 eV of the edge.", "Spin–orbit coupling on its heavy atoms can change the masses markedly.", "Coordinates of k are in the reciprocal axes of the conventional cell.", "The remaining notes are on the crystal's structure and ground state.", "Nearly all the compounds of At from which the hull is built are copies of like elements' compounds, so a missing competing phase is likelier than usual.", "Spin–orbit coupling, left out unless a result names it, is strong in At. In our r²SCAN tests it raised four astatides' formation energies by 0.2 eV per At atom, lowered KAtF₄'s by as much, and narrowed the astatides' gaps by up to 0.9 eV.", "The gap in r²SCAN is typically 20 to 30% too narrow, by our tests.", "With spin–orbit coupling a gap in r²SCAN is usually too narrow, so it needn't be nearer the real one than the gap without."], "caution": "Some of these results are doubtful; see the notes after them.", "structure": {"origin_choice": 2, "cell": {"a": 4.115, "b": 6.48, "c": 5.988}, "sites": [["La", "2a", 0.25, 0.25, 0.1123], ["H", "4e", 0.25, 0.5591, 0.9108], ["At", "2b", 0.25, 0.75, 0.3927]], "relaxed_in": "r²SCAN", "starting_structure": "a guess, made by putting other elements into another crystal's structure, with its cell estimated from like compounds, by learned potentials and a fit to DFT's volumes"}, "values": {"electron_mass_mₑ": 0.59, "electron_masses_by_direction_mₑ": {"along c": 0.31, "along a": 0.71, "along b": 2.3}, "electron_density_of_states_mass_mₑ": 1.4, "effective_density_of_conduction_states_at_300_K_per_cm3": 4.1e+19, "conduction_bottom_at": "near k = (0.48, 0, 0.5)", "distance_to_the_next_conduction_band_eV": 0.0, "hole_mass_mₑ": 0.69, "hole_masses_by_direction_mₑ": {"along a": 0.33, "along b": 1.1, "along c": 2.3}, "hole_density_of_states_mass_mₑ": 1.1, "effective_density_of_valence_states_at_300_K_per_cm3": 2.8e+19, "valence_top_at": "Γ", "distance_to_the_next_valence_band_eV": 0.04}, "ground_state": {"method": "r²SCAN", "program": "dft", "energy_above_hull_meV_per_atom": 24, "magnetic_order": "none"}, "notes_on_the_results": {"notes": ["With spin–orbit coupling the valence top is at the zone-boundary point k = (0, 0, 0.5), so the holes' masses may differ from these."]}, "run_times": {"this_property": ["r²SCAN single point with band energies (8 atoms, 60 k-points, bands at 69 k-points): 8 s on 4 vCPUs (Intel Xeon).", "r²SCAN single point with band energies, 5 runs (8 atoms, 60 k-points): from 8 s (bands at 245 k-points) to 9 s (bands at 320 k-points) on 16 vCPUs (Intel Xeon), summing to 43 s.", "BoltzTraP2, band interpolation and Boltzmann transport (8 atoms, 5 bands, 811 irreducible k-points): 27 s on 4 vCPUs (Intel Xeon).", "Together these used 14 vCPU-minutes."]}}